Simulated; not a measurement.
{"formula": "Co3InSnS2", "space_group": "R-3m", "property": "electric field gradients and quadrupole couplings", "method": {"name": "r²SCAN", "program": "dft", "known_error": "In our tests on 74 crystals, 83 quadrupole couplings of various elements lay typically 10% from the measured ones, and within 25% four times in five, though small ones can be far off."}, "notes": ["The gradients are for atoms at rest. Vzz is the tensor's principal value of largest size. A coupling is the size of eQVzz/h, for the isotope's tabulated quadrupole moment Q (Stone, IAEA, INDC(NDS)-0833, 2021).", "Spin–orbit coupling is left out, which can move the gradients at and beside In and Sn. In our tests it moved some heavy elements' by next to nothing, and Bi's in Bi₂Se₃ by over half.", "The remaining notes are on the crystal's structure and ground state.", "A crystal with this formula and space group has been made, but this one began from another, predicted structure, and needn't have the same arrangement of atoms.", "r²SCAN puts the magnetic metals Cr, Fe and Co too low in energy beside many of their compounds, so this crystal's energy above the hull may be too high."], "caution": "Some of these results are doubtful; see the notes after them.", "structure": {"cell": {"a": 5.336, "c": 13.134}, "sites": [["Co", "9d", 0.5, 0, 0.5], ["In", "3b", 0, 0, 0.5], ["Sn", "3a", 0, 0, 0], ["S", "6c", 0, 0, 0.2787]], "relaxed_in": "r²SCAN", "starting_structure": "a calculated one from the Open Quantum Materials Database"}, "values": {"sites": {"Co": {"Vzz_1e21_V_per_m2": 2.91, "asymmetry": 0.15, "isotope": "59Co", "quadrupole_coupling_size_MHz": 29.5, "highest_NQR_line_MHz": 6.31}, "In": {"Vzz_1e21_V_per_m2": 25.0, "asymmetry": 0.0, "Vzz_axis": "along c (towards a neighbouring S)", "isotope": "115In", "quadrupole_coupling_size_MHz": 467, "highest_NQR_line_MHz": 77.8}, "Sn": {"Vzz_1e21_V_per_m2": -30.1, "asymmetry": 0.0}, "S": {"Vzz_1e21_V_per_m2": -6.15, "asymmetry": 0.0, "isotope": "33S", "quadrupole_coupling_size_MHz": 10.3, "highest_NQR_line_MHz": 5.16}}}, "ground_state": {"method": "r²SCAN", "program": "dft", "energy_above_hull_meV_per_atom": 62, "magnetic_order": "none"}, "notes_on_the_results": {"notes": ["By Löwdin's projections, In's p orbital along the axis of Vzz holds 0.48 electrons, and the two across it 0.79 each on average. These counts move charge from anions to cations, so they compare only between sites with like neighbours, and to about 0.03 electron. In our tests such counts followed large changes of a gradient, but not always those of about 10%.", "At Co, Sn and S, a coarser mesh of k-points may change the gradient by up to a quarter, or by 0.04 × 10²¹ V/m² where it is small.", "The remaining notes are on the crystal's structure and ground state.", "Another structure of this formula, one from the Materials Project in space group R-3m too but with its atoms arranged differently, lies 28 meV per atom below the crystal."]}, "run_times": {"this_property": ["r²SCAN single point with electric field gradients (7 atoms, 15×15×15 k-mesh): 13 s on 16 vCPUs (AMD EPYC).", "r²SCAN single point with electric field gradients (7 atoms, 12×12×12 k-mesh): 22 s on 4 vCPUs (AMD EPYC).", "r²SCAN single point (7 atoms, 9×9×9 k-mesh): 16 s on 4 vCPUs (AMD EPYC).", "Together these used 6.0 vCPU-minutes."]}}